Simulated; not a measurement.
{"formula": "Be2(BO3)(OH)·H2O", "space_group": "Cc", "property": "orbital make-up of the electronic states", "method": {"name": "r²SCAN+rVV10, with Löwdin's projections of the states", "program": "our DFT code", "known_error": "In our tests on 61 crystals, our DFT code and VASP agreed within 0.05 eV on a centre and 1 point on a share nine times in ten, but another choice of orbitals often changes a share by 10 to 60% of itself, and typically moves a centre by 0.1 eV, or by 0.3 for an early metal's d and 0.7 for a metal's p."}, "notes": ["Our DFT code projects the states on free atoms' orbitals, made orthogonal by Löwdin's method, and our own script averages over energy, so counts and shares are approximate.", "A shell's centre is the mean energy of the middle 80% of its filled states, over all its element's atoms, and its marks are the means around their 10% and 90% points. Its count includes its share of the bonds, so a formally empty shell has one too.", "What a shell has below the lowest energy that is counted, as in the 2s bands of N, O and F, is left out, so its count can be short.", "Energies are from the valence-band top, and states are counted down to −12 eV. A shell may have gaps between its marks, so its centre is a mean and needn't be a level. Weight in a distant band can pull a mark far out, and the centre too.", "The shares of the highest filled and the lowest empty state are means over any states that are degenerate with them. Those within 0.3 eV can differ, since a flatter band nearby can outweigh that state.", "The remaining notes are on the crystal's structure and ground state.", "The gap in r²SCAN+rVV10 is typically 20 to 30% too narrow, by our tests."], "caution": "Some of these results are doubtful; see the notes after them.", "structure": {"cell": {"a": 7.68, "b": 4.413, "c": 10.478, "beta": 92.2}, "sites": [["Be", "4a", 0, 0.0017, 0], ["Be", "4a", 0.161, 0.4972, 0.8968], ["H", "4a", 0.0674, 0.1748, 0.697], ["H", "4a", 0.0677, 0.2047, 0.1942], ["H", "4a", 0.2664, 0.4876, 0.7086], ["B", "4a", 0.3297, 0.0003, 0.451], ["O", "4a", 0.0106, 0.0138, 0.1577], ["O", "4a", 0.1511, 0.4848, 0.7438], ["O", "4a", 0.175, 0.1546, 0.4493], ["O", "4a", 0.33, 0.3095, 0.9546], ["O", "4a", 0.4839, 0.155, 0.4493]], "relaxed_in": "r²SCAN+rVV10", "starting_structure": "a calculated one from the Materials Project"}, "values": {"filled_shells": {"H 1s": {"electrons_per_atom": 0.4, "centre_eV": -5.72, "lower_mark_eV": -7.0, "upper_mark_eV": -3.1}, "B 2p": {"electrons_per_atom": 1.1, "centre_eV": -4.39, "lower_mark_eV": -6.1, "upper_mark_eV": -2.0}, "O 2p": {"electrons_per_atom": 5.0, "centre_eV": -2.92, "lower_mark_eV": -6.4, "upper_mark_eV": -0.4}}, "shares_within_0.3_eV_of_the_valence_band_top_percent": {"O 2p": 97, "H 1s": 1, "the rest": 2}, "shares_within_0.3_eV_of_the_conduction_band_bottom_percent": {"H 1s": 26, "O 2p": 3, "the rest": 71}, "shares_of_the_highest_filled_state_percent": {"O 2p": 98, "the rest": 1}, "shares_of_the_lowest_empty_state_percent": {"H 1s": 29, "O 2p": 1, "the rest": 70}}, "ground_state": {"method": "r²SCAN+rVV10", "program": "our DFT code", "energy_above_hull_meV_per_atom": 0, "magnetic_order": "none"}, "notes_on_the_results": {"notes": ["The rest of the states lies in shells that aren't named, such as most elements' outer s, or in no orbital, as between the atoms. At the conduction-band bottom it is so large that the named shells are a poor description."]}, "run_times": {"this_property": ["Our DFT code, r²SCAN+rVV10 single point with density of states (22 atoms, 147 k-points, 1,350-point k-mesh for the density of states): 64 s on 16 vCPUs (Intel Xeon)."]}}